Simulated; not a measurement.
{"title": "A matched pair for the selective deposition of Mo: MoCl₅, with AcOH as the inhibitor, on Mo(110) and on ZrO₂", "precursor": "MoCl₅ [molybdenum pentachloride]", "inhibitor": "AcOH [acetic acid]", "co-reactant": "H₂ [hydrogen]", "series": ["Selective deposition: MoCl₅ [molybdenum pentachloride], after each inhibitor, on two surfaces. The first is bare Mo(110), and the second is hydroxylated monoclinic ZrO₂(-111), with 4.5 bridging OH per nm²", "Selective deposition: MoCl₅ [molybdenum pentachloride], after AcOH [acetic acid], on two surfaces. The first is bare Mo(110), and the second is each member in turn"], "method": "Plane-wave PAW DFT, on periodic slabs. Learned potentials quenched any glass and proposed the poses and paths, and r²SCAN+rVV10 refined the lowest, so it gives the structures, bond lengths and charges. The other functionals' energies are single points on those structures, with hybrids only where the slab has a gap. A lower pose or path may exist, and only a few sorts of first reaction were searched. On a layer those were up to three sorts at what is left of the surface, and one attack on the inhibitor.", "known_errors": "Such calculations failed our test of whether they predict a measured selectivity. A kinetic rule, which we fixed beforehand, turned their energies into a call of growth on one surface, on the other, or with no selectivity. It was right for 22 of 50 published cases (44%), where always saying “no selectivity” is right for 25. Of the 25 selective cases it got 6 and had 3 backwards, and it called 9 of the other 25 selective. Where all the functionals agreed it was right for 19 of 38. On 24 further cases it got 11, as does that same guess. This tests the slabs, the energies and that rule together, and says nothing of any one energy's accuracy. The simpler comparisons of rates that are given here weren't tested themselves, and neither they nor the methods' agreement should be read as a forecast of whether or where a film grows. Each surface is one small, ideal patch, which is taken to stay as it is. A rate is that of the most reactive site that was found, however scarce, so a face with few such sites can seem as reactive as one with many. Steps, grain boundaries, dirt, later reactions, the precursor's decomposition in the gas and the growth of nuclei are left out, so a ratio of first steps' rates isn't a film's selectivity. This method's transition states missed our check against measurements: r²SCAN+rVV10 put 18 of 19, mostly of small molecules on silicon and metals, lower against the gas than experiments do, and was off by 0.38 eV on average (76% of their mean size, or 3.7 decades in a rate at 250 °C), and rev-vdW-DF2 by 0.30 eV (59%). A second check judged r²SCAN+rVV10's mean errors by pass marks that we fixed beforehand. Its measurements are mostly of small molecules, and its desorptions mostly of weakly bound ones, near 200 K. The 55 free-energy barriers to desorption from metals were 22% off, mostly too high, which passes, but is no better than guessing one value for all (rev-vdW-DF2 was 30% off, mostly too low, and misses). Without Au and Ag r²SCAN+rVV10's error is 32%, which would miss. The 31 on bare oxides and graphite were 18% off, which passes (rev-vdW-DF2 was 29% off, and misses). The 20 prefactors of desorption were 1.5 decades off, mostly too high, which only just passes, but is no better than guessing one value for all. The 16 free-energy barriers to a first reaction on metals were 26% off, mostly too low, which misses (rev-vdW-DF2 was 26% off, mostly too low, and misses). The 14 free-energy barriers to a layer's decomposition on metals were 51% off, mostly too high, which misses, and is no better than guessing one value for all (rev-vdW-DF2 was 50% off, and misses). The worst was four times too high, in a perfect layer that left its fragments no free site, and 3 more layers gave no value. The 10 chances that a precursor reacts at a collision were 4.2 decades off, too high in 8, which misses, and is no better than guessing one value for all (rev-vdW-DF2 was 4.0 decades off, too high in 8, and misses). About half of those references are our estimates from the dose that saturates a face, whereas the calculation is for its best site. The 12 chances that H₂ or CH₄ reacts at a collision with a metal were 1.6 decades off, too high in 12, which passes (rev-vdW-DF2 was 1.0 decades off, too high in 10, and passes). The 43 full layers' densities were 27% off, which misses. On metals the outcome was right for 42 of 43 molecules that react on heating, and 18 of 27 that leave whole, which misses. Another 5 of its slowest cases hadn't ended. No rate was checked for a precursor of Mo, Ru or Hf, on a native oxide, or for any precursor on a layer.", "definitions": "Energies are electronic ones, in eV, with no zero-point term. A binding energy, a top and a reaction energy count from the surface and the molecule apart, and are negative where they lie lower. A reaction's top is its highest saddle, or what stands in for one, and its products may lie higher still. Its barrier is that top above the whole molecule's bound state, as it's given. No barrier was searched between that state and the gas or a path's start, so the desorption barrier is taken as the binding's size. A reaction's values are those of the site where its path was followed, and its product may lie lower at another. A table of the fastest reaction's rates takes each method's own fastest at each temperature. But on a layer each reaction's way in from the gas was followed too, and gives the top where it's the harder step. A layer's loss counts from the intact layer, with any co-reactant apart. It's that of one of the better-held molecules, so a weaker one may go sooner, and the last ones later. A method that has no value for it is given r²SCAN+rVV10's in the fates. Those and the uptakes are a freshly dosed layer's, before any co-reactant. A star marks what is bound to the surface, and ·H a molecule or ligand that has taken up a hydrogen.", "rates": {"about": "Rates are by transition-state theory, from each named method's energies on r²SCAN+rVV10's structures, with a value for each temperature. The spread is the range of the methods' logarithms. rev-vdW-DF2 and optB88-vdW are close kin, so their agreement shows little. Gases are ideal, with their translation, rigid rotation, symmetry number and spin. Calculated vibrations are r²SCAN+rVV10's harmonic ones, of the whole molecule and of the surface's light atoms that it engages. A small imaginary one counts as real, and any under 50 cm⁻¹ is raised to that. Vibrations from the clean face are r²SCAN+rVV10's harmonic ones for the same sort of state without the inhibitor, so they leave out any entropy that crowding takes. Estimated vibrations come from a rule of ours, which turns a gas's rigid motions into soft vibrations and is fitted to calculated ones, so their prefactors are only typical ones. On 919 calculated states, most of them outside that fit, it misses the free energy's thermal part by 12% on average (about 13-fold in a rate at 280 °C), and by far more with bulky ligands, so it's shifted to match a like calculated state where there is one. Every site is taken to cover 0.2 nm², to match the calculated one, to ignore its neighbours and to trap each molecule that strikes it while it's empty. Desorption follows from that by detailed balance. “At once” marks a constant over kT/h, about 10¹³ s⁻¹, where this theory fails and no spread is given. A reaction's rate is how fast an unreacted site is converted for good, if that were its only reaction. A product can fall back until its by-product leaves, or until a further step uses it up, which is assumed to take a second. Only the time that a site spends unreacted is counted, so a rate can exceed that step's. A reaction with no barrier, whose product lies below the bound molecule, is taken straight from the gas, with no wait as that molecule, so its rate is an upper limit. A layer's group that leaves as a molecule counts as lost only once it's in the gas. An H atom that splits off an arriving molecule on a metal is assumed not to return. The rate includes the wait for a molecule, so it can't exceed the collisions, and methods that all reach that limit may still differ on the barrier. Tunnelling, other conformers and a weakly bound molecule's free gliding are left out, so the spread isn't the whole error. These are single steps on an ideal face, and not rates of growth.", "celsius": [250, 400, 550], "pressures_Pa": {"precursor": 10, "inhibitor": 100, "co-reactant": 100}}, "surfaces": {"Mo(110)": {"is": "bare Mo(110)", "work_function_eV": {"r²SCAN+rVV10": 4.74}}, "ZrO₂": {"is": "hydroxylated monoclinic ZrO₂(-111), with 4.5 bridging OH per nm²", "note": "Every OH bridges two Zr, whereas half of those on the like face of HfO₂ are terminal, so the two differ in their sites as well as their cation.", "slab's_band_edges_from_the_vacuum_eV": {"r²SCAN+rVV10": {"highest_filled": -6.52, "lowest_empty": -2.09}, "HSE06-D3(BJ)": {"highest_filled": -7.22, "lowest_empty": -1.67}}}}, "precursor_on_the_clean_surfaces": {"Mo(110)": {"doubts": ["Some of these results are doubtful; see the notes after them."], "whole_molecule": {"held_by": "4 bonds between its Mo and the face's Mo and 8 bonds between its Cl and the face's Mo", "shortest_distances_Å": {"its Mo to the face's Mo": 2.58, "its Cl to the face's Mo": 2.41}, "its_most_stretched_bond": "Mo–Cl, by 16%", "bader_charge_of_the_bound_molecule_e": -1.8, "binding_energy_eV": {"r²SCAN+rVV10": -6.78, "rev-vdW-DF2": -6.31, "optB88-vdW": -6.23, "spread": "0.55 eV (8%)"}, "vibrations": "calculated", "desorption": {"log10_prefactor_per_second_at_400_C": 17.4, "log10_rate_constant_per_second": {"r²SCAN+rVV10": [-46.6, -32.3, -23.3], "rev-vdW-DF2": [-42.0, -28.8, -20.4], "optB88-vdW": [-41.3, -28.2, -19.9], "spread": [5.3, 4.1, 3.4]}}}, "fastest_reaction_by_r²SCAN+rVV10_at_400_C": {"equation": "MoCl₅ → MoCl₄* + Cl*", "doubts": ["Some of these results are doubtful; see the notes after them."], "sort": "scission of its Mo–Cl bond", "bader_charge_of_the_gas's_atoms_at_its_end_e": -2.19, "reaction_energy_eV": {"r²SCAN+rVV10": -7.56, "rev-vdW-DF2": -6.98, "optB88-vdW": -6.85, "spread": "0.71 eV (9%)"}, "vibrations": "calculated", "notes_on_the_results": {"doubts": ["No barrier was found on the path to its product, so its rate is an upper limit."]}}, "notes_on_the_results": {"doubts": ["The search for poses also met a reacted state (MoCl₅ → MoCl₃* + Cl* + Cl*) at about -7.7 eV in r²SCAN+rVV10, below the bound molecule and every product on the surface that is given. No path to it is given, so the molecule may be held more firmly than these values and rates suggest."]}}, "ZrO₂": {"cell": "1.33 nm², 126 atoms before the gas, 1×1 k-points and 540 eV", "doubts": ["Some of these results are doubtful; see the notes after them."], "whole_molecule": {"held_by": "1 bond between its Mo and the face's O, 3 bonds between its Cl and the face's Zr and 3 hydrogen bonds between its Cl and the face's H", "shortest_distances_Å": {"its Mo to the face's O": 1.73, "its Cl to the face's Zr": 2.79, "its Cl to the face's H": 2.28}, "its_most_stretched_bond": "Mo–Cl, by 15%", "bader_charge_of_the_bound_molecule_e": -0.65, "binding_energy_eV": {"r²SCAN+rVV10": -3.32, "rev-vdW-DF2": -2.8, "optB88-vdW": -3.0, "HSE06-D3(BJ)": -3.8, "ωB97M-V": -3.63, "spread": "1.00 eV (30%)"}, "vibrations": "calculated", "desorption": {"log10_prefactor_per_second_at_400_C": 17.6, "log10_rate_constant_per_second": {"r²SCAN+rVV10": [-13.1, -6.2, -1.9], "rev-vdW-DF2": [-8.0, -2.3, 1.3], "optB88-vdW": [-10.0, -3.8, 0.1], "HSE06-D3(BJ)": [-17.7, -9.8, -4.8], "ωB97M-V": [-16.1, -8.5, -3.8], "spread": [9.7, 7.5, 6.1]}}}, "fastest_reaction_by_r²SCAN+rVV10_at_400_C": {"equation": "MoCl₅ → MoCl₄* + Cl*, with one of the face's O pulled off it and onto the Mo in the product's settled form", "doubts": ["Some of these results are doubtful; see the notes after them."], "sort": "scission of its Mo–Cl bond", "lengths_at_its_top_Å": {"Mo–Cl, parting": 3.56, "Mo–O, forming": 1.71, "Cl–Zr, forming": 2.54}, "bader_charge_of_the_gas's_atoms_at_its_end_e": -0.82, "barrier_eV": {"r²SCAN+rVV10": 0.39, "rev-vdW-DF2": 0.32, "optB88-vdW": 0.28, "HSE06-D3(BJ)": 0.38, "ωB97M-V": 0.32, "spread": "0.11 eV (28%)"}, "reaction_energy_eV": {"r²SCAN+rVV10": -3.86, "rev-vdW-DF2": -3.26, "optB88-vdW": -3.47, "HSE06-D3(BJ)": -4.39, "ωB97M-V": -4.4, "spread": "1.14 eV (30%)"}, "vibrations": "calculated and estimated", "log10_prefactor_per_second_at_400_C": 13.2, "notes_on_the_results": {"doubts": ["Its top has no imaginary vibration among the atoms that were moved, so it's very flat, or needs more of the face to move.", "Its saddle is very loose, or another motion's.", "Its reaction energy is that of a lower form of the product, to which no way was calculated."]}}, "other_reactions": [{"equation": "O–H* + MoCl₅ → O–MoCl₄* + HCl", "r²SCAN+rVV10": {"reaction_energy_with_the_by_product_in_the_gas_eV": -2.68}}], "notes_on_the_results": {"doubts": ["The face has rearranged under the bound molecule, in that 1 of its Zr–O and 1 of its O–H bonds parted. The binding includes that, and no barrier to it was searched for.", "D3's coefficients for Mo switch near these structures, by a step of about 0.11 eV for each such atom, so HSE06-D3(BJ)'s values are less sure."]}}}, "inhibitor_on_the_clean_surfaces": {"Mo(110)": {"doubts": ["Some of these results are doubtful; see the notes after them."], "whole_molecule": {"held_by": "1 bond between its C and the face's Mo and 4 bonds between its O and the face's Mo", "shortest_distances_Å": {"its C to the face's Mo": 2.16, "its O to the face's Mo": 2.13}, "its_most_stretched_bond": "C–O, by 20%", "bader_charge_of_the_bound_molecule_e": -1.01, "binding_energy_eV": {"r²SCAN+rVV10": -1.94, "rev-vdW-DF2": -1.69, "optB88-vdW": -1.72, "spread": "0.25 eV (13%)"}, "vibrations": "calculated", "desorption": {"log10_prefactor_per_second_at_400_C": 18.4, "log10_rate_constant_per_second": {"r²SCAN+rVV10": [0.3, 4.4, 6.9], "rev-vdW-DF2": [2.8, 6.3, 8.5], "optB88-vdW": [2.5, 6.1, 8.3], "spread": [2.5, 1.9, 1.6]}}}, "fastest_reaction_by_r²SCAN+rVV10_at_400_C": {"equation": "AcOH → C₂H₃O* + O* + H*, in which further bonds part too", "sort": "scission of its O–H bond", "lengths_at_its_top_Å": {"O–H, parting": 1.26}, "bader_charge_of_the_gas's_atoms_at_its_end_e": -2.68, "barrier_eV": {"r²SCAN+rVV10": 0.53, "rev-vdW-DF2": 0.48, "optB88-vdW": 0.53, "spread": "0.05 eV (9%)"}, "top_eV": {"r²SCAN+rVV10": -1.41, "rev-vdW-DF2": -1.21, "optB88-vdW": -1.19, "spread": "0.22 eV (16%)"}, "reaction_energy_eV": {"r²SCAN+rVV10": -4.46, "rev-vdW-DF2": -4.04, "optB88-vdW": -4.04, "spread": "0.42 eV (9%)"}, "vibrations": "calculated", "log10_prefactor_per_second_at_400_C": 13.2, "notes_on_the_results": {"doubts": ["Bonds other than its own changed too, and the energies include that."]}}, "log10_rate_of_the_fastest_reaction_per_site_per_second": {"r²SCAN+rVV10": [5.5], "rev-vdW-DF2": [5.5], "optB88-vdW": [5.5]}, "other_reactions": [{"equation": "AcOH → C₂H₃O₂* + H*, by C–H scission", "doubts": ["Some of these results are doubtful; see the notes after them."], "r²SCAN+rVV10": {"reaction_energy_eV": -2.2}, "notes_on_the_results": {"doubts": ["Its reaction energy is that of a lower form of the product, to which no way was calculated."]}}], "notes_on_the_results": {"doubts": ["The bound molecule has a bond far longer than in the gas (C–O, by 20%), so it's only loosely called whole."]}}, "ZrO₂": {"cell": "1.33 nm², 126 atoms before the gas, 1×1 k-points and 540 eV", "doubts": ["Some of these results are doubtful; see the notes after them."], "whole_molecule": {"held_by": "1 bond between its O and the face's Zr and 1 hydrogen bond between its H and the face's O", "shortest_distances_Å": {"its O to the face's Zr": 2.22, "its H to the face's O": 1.36}, "its_most_stretched_bond": "O–H, by 13%", "bader_charge_of_the_bound_molecule_e": -0.03, "binding_energy_eV": {"r²SCAN+rVV10": -1.53, "rev-vdW-DF2": -1.36, "optB88-vdW": -1.48, "HSE06-D3(BJ)": -1.56, "ωB97M-V": -1.49, "spread": "0.20 eV (13%)"}, "vibrations": "calculated", "desorption": {"log10_prefactor_per_second_at_400_C": 16.8, "log10_rate_constant_per_second": {"r²SCAN+rVV10": [2.6, 5.8, 7.8], "rev-vdW-DF2": [4.2, 7.1, 8.8], "optB88-vdW": [3.2, 6.2, 8.2], "HSE06-D3(BJ)": [2.3, 5.6, 7.6], "ωB97M-V": [3.1, 6.2, 8.1], "spread": [1.9, 1.5, 1.2]}}}, "fastest_reaction_by_r²SCAN+rVV10_at_400_C": {"equation": "OH* + AcOH → OAc* + H₂O", "doubts": ["Some of these results are doubtful; see the notes after them."], "sort": "condensation of its O–H with the face's O–H group", "reaction_energy_with_the_by_product_in_the_gas_eV": {"r²SCAN+rVV10": -1.11, "rev-vdW-DF2": -1.0, "optB88-vdW": -1.07, "HSE06-D3(BJ)": -1.2, "ωB97M-V": -1.16, "spread": "0.20 eV (18%)"}, "desorption_barrier_of_the_by_product_eV": {"r²SCAN+rVV10": 0.59, "rev-vdW-DF2": 0.48, "optB88-vdW": 0.52, "HSE06-D3(BJ)": 0.47, "ωB97M-V": 0.52, "spread": "0.12 eV (20%)"}, "vibrations": "calculated", "notes_on_the_results": {"doubts": ["No barrier was found on the path to its product, so its rate is an upper limit."]}}, "log10_rate_of_the_fastest_reaction_per_site_per_second": {"r²SCAN+rVV10": [5.5], "rev-vdW-DF2": [5.5], "optB88-vdW": [5.5], "HSE06-D3(BJ)": [5.5], "ωB97M-V": [5.5]}, "other_reactions": [{"equation": "AcOH → OAc* + H*, by O–H scission", "r²SCAN+rVV10": {"reaction_energy_eV": -1.54}, "notes_on_the_results": {"doubts": ["No barrier was found.", "At 400 °C its product mostly falls back."]}}], "notes_on_the_results": {"doubts": ["The face has rearranged under the bound molecule, in that 1 of its Zr–O bonds parted. The binding includes that, and no barrier to it was searched for."]}}}, "inhibitor_layers": {"Mo(110)": {"form": "a layer of C₂H₃O and O from AcOH, held by C–Mo and O–Mo bonds (AcOH → C₂H₃O* + O* + ½ H₂)", "doubts": ["Some of these results are doubtful; see the notes after them."], "molecules_in_the_cell": 6, "molecules_per_nm2": 3.9, "height_Å": 3.7, "bonds_to_the_face_of_its_largest_fragment": {"C–Mo": {"for_each_molecule": 2.8, "mean_Å": 2.27}, "O–Mo": {"for_each_molecule": 2.7, "mean_Å": 2.21}}, "share_of_the_face_hidden_from_above": 0.85, "widest_opening_from_above_Å": 1.7, "widest_opening_with_one_missing_Å": 2.7, "energy_of_adding_the_first_eV": {"r²SCAN+rVV10": -3.98, "rev-vdW-DF2": -3.7, "optB88-vdW": -3.73, "spread": "0.28 eV (7%)"}, "loss_by_heat": {"equation": "C₂H₃O* → CH₃* + CO*", "doubts": ["An acid's layer on a metal may also decompose by C–O or C–H scission, which wasn't searched, and so may go far sooner than this.", "Some of these results are doubtful; see the notes after them."], "vibrations": "calculated and estimated", "notes_on_the_results": {"doubts": ["By r²SCAN+rVV10 at 400 °C its product mostly falls back, so its rate of crossing is an upper limit on its decomposing by this path.", "In C₂H₃O* → CH₃* + CO* nothing was followed to the gas. Its products lie where the path ended, which may be far above their lowest places. So the molecule may decompose nearly as fast as it crosses that top."]}}, "loss_by_H₂": {"equation": "C₂H₃O* + H₂ → C₂H₄O + H*", "doubts": ["Some of these results are doubtful; see the notes after them."], "vibrations": "calculated", "notes_on_the_results": {"doubts": ["The layer is crowded, in that its weakest molecule gains 1.1 eV less than a lone one in r²SCAN+rVV10. Any one molecule's loss can relieve that, so a fast loss may only thin the layer."]}}, "notes_on_the_results": {"doubts": ["A lone molecule's first product reacted further as DFT relaxed it, and the layer is of what it became. In a crowded layer that might not happen."]}}, "ZrO₂": {"form": "a layer of C₂H₃O₂ from AcOH, held by O–Zr bonds, in place of some of the face's OH (AcOH + OH* → C₂H₃O₂* + H₂O)", "molecules_in_the_cell": 6, "molecules_per_nm2": 4.5, "height_Å": 3.0, "bonds_to_the_face": {"O–Zr": {"for_each_molecule": 2.5, "mean_Å": 2.29}, "C–Zr": {"for_each_molecule": 0.2, "mean_Å": 2.72}}, "share_of_the_face_hidden_from_above": 0.72, "widest_opening_from_above_Å": 3.2, "widest_opening_with_one_missing_Å": 4.3, "energy_of_adding_the_first_eV": {"r²SCAN+rVV10": -1.11, "rev-vdW-DF2": -1.0, "optB88-vdW": -1.07, "HSE06-D3(BJ)": -1.19, "ωB97M-V": -1.16, "spread": "0.19 eV (17%)"}, "loss_by_H₂": {"equation": "C₂H₃O₂* + H₂ → AcOH + H*", "doubts": ["Where a top has no imaginary vibration, its softest one is taken as the reaction's.", "Some of these results are doubtful; see the notes after them."], "note": "In r²SCAN+rVV10 its top is crossed far faster than this, and the rate is set by the escape of what leaves.", "reaction_energy_with_the_by_product_adsorbed_eV": {"r²SCAN+rVV10": 0.94, "rev-vdW-DF2": 0.92, "optB88-vdW": 0.96, "HSE06-D3(BJ)": 0.81, "ωB97M-V": 1.04, "spread": "0.23 eV (24%)"}, "vibrations": "calculated", "notes_on_the_results": {"doubts": ["Its top has no imaginary vibration among the atoms that were moved, so it's very flat, or needs more of the face to move.", "The layer is crowded, in that its weakest molecule gains 0.8 eV less than a lone one in r²SCAN+rVV10. Any one molecule's loss can relieve that, so a fast loss may only thin the layer."]}}}}, "precursor_on_a_full_layer": {"Mo(110)": {"note": "These take the layer as given, though r²SCAN+rVV10 doesn't show it to stay at 250 or 400 or 550 °C.", "cell": "1.54 nm², with 130 atoms in the slab and its layer, 2×2 k-points and a cutoff of 540 eV", "not_searched": ["No further reaction was searched, since in the learned potential the precursor reacts freely with the face itself."], "whole_molecule": {"held_by": "bonding of its Cl to the face's Mo and bonding of its Mo to an inhibitor's O", "shortest_distances_Å": {"its Mo to an inhibitor's O": 2.19, "its Cl to the face's Mo": 2.52}, "height_of_its_Mo_above_the_undisturbed_layer's_highest_heavy_atom_Å": 0.3, "bader_charge_of_the_bound_molecule_e": -0.99, "binding_energy_eV": {"r²SCAN+rVV10": -2.48, "rev-vdW-DF2": -1.78, "optB88-vdW": -2.01, "spread": "0.70 eV (28%)"}, "vibrations": "estimated", "desorption": {"log10_prefactor_per_second_at_400_C": 18.1, "log10_rate_constant_per_second": {"r²SCAN+rVV10": [-4.6, 0.5, 3.7], "rev-vdW-DF2": [2.2, 5.8, 8.0], "optB88-vdW": [0.0, 4.1, 6.6], "spread": [6.8, 5.3, 4.3]}}}, "fastest_reaction_by_r²SCAN+rVV10_at_400_C": {"equation": "MoCl₅ → its products* (Mo–Cl parted)", "doubts": ["Some of these results are doubtful; see the notes after them."], "sort": "the reaction of a pose as DFT relaxed it", "vibrations": "estimated", "notes_on_the_results": {"doubts": ["No barrier was found on the path to its product, so its rate is an upper limit.", "That nothing hinders its way from the gas is the learned potential's finding alone."]}}, "log10_rate_of_the_fastest_reaction_per_site_per_second": {"r²SCAN+rVV10": [4.1, 4.1, 4.0], "rev-vdW-DF2": [4.1, 4.0, 1.4], "optB88-vdW": [4.1, 4.1, 2.6], "spread": [0.0, 0.1, 2.6]}}, "ZrO₂": {"cell": "1.33 nm², with 156 atoms in the slab and its layer, 1×1 k-points and a cutoff of 540 eV", "doubts": ["Some of these results are doubtful; see the notes after them."], "not_searched": ["The layer leaves no site for exchange of its Cl with the face's O–H."], "whole_molecule": {"held_by": "no bond or hydrogen bond, going by distances", "shortest_distances_Å": {"its Cl to the face's Zr": 3.57}, "height_of_its_Mo_above_the_undisturbed_layer's_highest_heavy_atom_Å": 1.4, "bader_charge_of_the_bound_molecule_e": -0.05, "binding_energy_eV": {"r²SCAN+rVV10": -0.7, "rev-vdW-DF2": -0.61, "optB88-vdW": -0.87, "HSE06-D3(BJ)": -0.88, "spread": "0.27 eV (39%)"}, "vibrations": "estimated", "desorption": {"log10_prefactor_per_second_at_400_C": 16.5, "log10_rate_constant_per_second": {"r²SCAN+rVV10": [11.1, 12.4, 13.1], "rev-vdW-DF2": [12.0, 13.1, "at once"], "optB88-vdW": [9.6, 11.2, 12.1], "HSE06-D3(BJ)": [9.4, 11.0, 12.0], "spread": [2.6, 2.1, null]}}}, "fastest_reaction_by_r²SCAN+rVV10_at_400_C": {"equation": "MoCl₅ → MoCl₄* + Cl*", "doubts": ["Some of these results are doubtful; see the notes after them."], "sort": "scission of its Mo–Cl bond", "lengths_at_its_top_Å": {"Mo–Cl, parting": 2.33, "Mo–O, forming": 2.66, "Cl–Zr, forming": 3.11}, "barrier_eV": {"r²SCAN+rVV10": 0.93, "rev-vdW-DF2": 1.05, "optB88-vdW": 1.01}, "top_eV": {"r²SCAN+rVV10": 0.23, "rev-vdW-DF2": 0.44, "optB88-vdW": 0.14, "HSE06-D3(BJ)": 0.1, "spread": "0.34 eV (148%)"}, "vibrations": "calculated and from the clean face and estimated", "log10_prefactor_per_second_at_400_C": 10.6, "notes_on_the_results": {"doubts": ["Its saddle wasn't followed down to the reactants and the products.", "The search drew one of the face's own O atoms 2.1 Å up in the products, and the energies include that. No barrier to that was calculated.", "Other bonds changed too, or an inhibitor was pushed up, and the energies include that."]}}, "log10_rate_of_the_fastest_reaction_per_site_per_second": {"r²SCAN+rVV10": [-5.2, -4.6, -4.9], "rev-vdW-DF2": [-7.3, -6.3, -7.2], "optB88-vdW": [-4.4, -4.2, -5.7], "HSE06-D3(BJ)": [-3.8, -3.6, -3.3], "spread": [3.5, 2.7, 3.9]}, "other_reactions": [{"equation": "[C₂H₃O₂]* + MoCl₅ → Cl* + [C₂H₃O₂]MoCl₄*, where the inhibitor's group is in square brackets", "doubts": ["Some of these results are doubtful; see the notes after them."], "notes_on_the_results": {"doubts": ["At 400 °C its product mostly falls back.", "Its saddle wasn't followed down to the reactants and the products.", "Its saddle is so flat that the precursor's and the reacting atoms' vibrations show no unstable mode, so it may be only a shoulder.", "Other bonds changed too, or an inhibitor was pushed up, and the energies include that."]}}], "notes_on_the_results": {"doubts": ["D3's coefficients for Mo switch near these structures, by a step of about 0.13 eV for each such atom, so HSE06-D3(BJ)'s values are less sure."]}}}, "precursor_on_a_layer_with_one_molecule_missing": {"Mo(110)": {"note": "These take the layer as given, though r²SCAN+rVV10 doesn't show it to stay at 250 or 400 or 550 °C.", "cell": "1.54 nm², with 123 atoms in the slab and its layer, 2×2 k-points and a cutoff of 540 eV", "not_searched": ["No further reaction was searched, since in the learned potential the precursor reacts freely with the face itself."], "whole_molecule": {"held_by": "bonding of its Mo to an inhibitor's O, bonding of its Cl to the face's Mo and bonding of its Mo to the face's Mo", "shortest_distances_Å": {"its Cl to the face's Mo": 2.54, "its Mo to an inhibitor's O": 2.09}, "height_of_its_Mo_above_the_undisturbed_layer's_highest_heavy_atom_Å": 0.0, "bader_charge_of_the_bound_molecule_e": -1.25, "binding_energy_eV": {"r²SCAN+rVV10": -4.06, "rev-vdW-DF2": -3.1, "optB88-vdW": -3.27, "spread": "0.96 eV (24%)"}, "vibrations": "estimated", "desorption": {"log10_prefactor_per_second_at_400_C": 18.1, "log10_rate_constant_per_second": {"r²SCAN+rVV10": [-19.8, -11.3, -6.0], "rev-vdW-DF2": [-10.5, -4.1, -0.1], "optB88-vdW": [-12.2, -1.1]}}}, "fastest_reaction_by_r²SCAN+rVV10_at_400_C": {"equation": "MoCl₅ → MoCl₄* + Cl*", "doubts": ["Some of these results are doubtful; see the notes after them."], "sort": "scission of its Mo–Cl bond", "vibrations": "from the clean face and estimated", "notes_on_the_results": {"doubts": ["No barrier was found on the path to its product, so its rate is an upper limit.", "That nothing hinders its way from the gas is the learned potential's finding alone.", "The search moved inhibitors by up to 1.6 Å across the face, and the energies include that. No barrier to those moves was calculated, so the layer may block more than this shows."]}}, "log10_rate_of_the_fastest_reaction_per_site_per_second": {"r²SCAN+rVV10": [4.1, 4.1, 4.0], "rev-vdW-DF2": [4.1, 4.1, 4.0], "optB88-vdW": [4.1, 4.1, 4.0], "spread": [0.0, 0.0, 0.0]}, "other_reactions": [{"equation": "MoCl₅ → its products* (Mo–Cl parted)", "doubts": ["Some of these results are doubtful; see the notes after them."], "notes_on_the_results": {"doubts": ["No barrier was found.", "At 400 °C its product mostly falls back.", "That nothing hinders its way from the gas is the learned potential's finding alone."]}}]}}, "run_times": {"about": "Measured hours of all the calculations that this pair draws on, most of which other records share. A card is a GPU.", "programs": ["dft", "dft", "PET-MAD-S 1.6.0", "simple-dftd3 1.7"], "r²SCAN+rVV10": {"core_hours": 1249.59}, "rev-vdW-DF2": {"core_hours": 138.27}, "optB88-vdW": {"core_hours": 127.87}, "HSE06-D3(BJ)": {"core_hours": 17.24, "card_hours": 0.22}, "ωB97M-V": {"core_hours": 6.52, "card_hours": 0.3}, "searches, and other runs": {"core_hours": 485.78, "card_hours": 0.29}}}